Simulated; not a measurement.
{"formula": "SmRh2Si2", "space_group": "I4/mmm", "property": "orbital make-up of the electronic states", "method": {"name": "r²SCAN, with Löwdin's projections of the states", "program": "our DFT code", "known_error": "In our tests on 61 crystals, our DFT code and VASP agreed within 0.05 eV on a centre and 1 point on a share nine times in ten, but another choice of orbitals often changes a share by 10 to 60% of itself, and typically moves a centre by 0.1 eV, or by 0.3 for an early metal's d and 0.7 for a metal's p."}, "notes": ["Our DFT code projects the states on free atoms' orbitals, made orthogonal by Löwdin's method, and our own script averages over energy, so counts and shares are approximate.", "A shell's centre is the mean energy of the middle 80% of its filled states, over all its element's atoms, and its marks are the means around their 10% and 90% points. Its count includes its share of the bonds, so a formally empty shell has one too.", "Energies are from the Fermi level, and states are counted down to −12 eV, or −17 for Sm 5d and Si 3p. A shell may have gaps between its marks, so its centre is a mean and needn't be a level. Weight in a distant band can pull a mark far out, and the centre too.", "Densities of states are of both spins, and are converged to about 5%, except beside narrow peaks and in dips. Those at the Fermi level are averaged over about 0.1 eV, so beside a steep edge they take in its tail.", "The rest of the states lies in shells that aren't named, such as most elements' outer s, or in no orbital, as between the atoms. Most metals' empty p shells aren't projected on, so their neighbours' counts and shares take in part of that weight.", "The d shell of Sm is wide enough to take in part of the neighbours' states, so its weight in the filled states and at the Fermi level can be too high.", "The remaining notes are on the crystal's structure and ground state.", "Sm is calculated as trivalent, with its 4f electrons held in the core, so their moment and levels are left out. Its PAW file is pslibrary's, regenerated with an added f projector that was set by agreement with VASP."], "structure": {"cell": {"a": 4.066, "c": 10.057}, "sites": [["Sm", "2a", 0, 0, 0], ["Rh", "4d", 0, 0.5, 0.25], ["Si", "4e", 0, 0, 0.3759]], "relaxed_in": "r²SCAN", "starting_structure": "a calculated one from the Materials Project"}, "values": {"filled_shells": {"Sm 5d": {"electrons_per_atom": 2.2, "centre_eV": -2.89, "lower_mark_eV": -7.8, "upper_mark_eV": -0.3}, "Rh 4d": {"electrons_per_atom": 8.3, "centre_eV": -3.41, "lower_mark_eV": -5.6, "upper_mark_eV": -1.6}, "Si 3p": {"electrons_per_atom": 2.8, "centre_eV": -3.89, "lower_mark_eV": -6.4, "upper_mark_eV": -1.1}}, "states_at_the_fermi_level_per_eV_per_atom": 0.45, "mean_states_per_eV_per_atom_in_ranges_from_the_fermi_level": {"−1.5 to 0 eV": 0.44, "−0.3 to 0 eV": 0.41, "0 to 0.3 eV": 0.4, "0 to 1.5 eV": 0.49}, "shares_at_the_fermi_level_percent": {"Rh 4d": 36, "Sm 5d": 32, "Si 3p": 23, "the rest": 9}, "states_at_the_fermi_level_per_eV_per_atom_of_its_element": {"Sm 5d": 0.73, "Rh 4d": 0.41, "Si 3p": 0.26}}, "ground_state": {"method": "r²SCAN", "program": "our DFT code", "energy_above_hull_meV_per_atom": 0, "magnetic_order_without_4f_moments": "none"}, "notes_on_the_results": {"notes": ["Within 1.5 eV of the Fermi level the density of states, per eV and atom and averaged over about 0.1 eV, is highest (0.73) at +0.80 eV. It stays above half of that from −0.18 to +1.33 eV. Within 1.5 eV of the Fermi level it is lowest (0.33) at −0.30 eV."]}, "run_times": {"this_property": ["Our DFT code, r²SCAN single point with density of states (5 atoms, 10×10×10 k-mesh, 17×17×17 k-mesh for the density of states): 44 s on 4 vCPUs (AMD EPYC)."]}}